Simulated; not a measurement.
{"formula": "FeAs2O4", "space_group": "P4_2/mbc", "property": "effective masses", "method": {"name": "r²SCAN+U without spin–orbit coupling or phonons, as the bare bands' conductivity masses, averaged over each edge's carriers at 300 K", "program": "The DFT code and BoltzTraP2 26.3.1"}, "notes": ["A carrier's mass is the harmonic mean over directions.", "The distance to the next band is the least at one k-point, among the states within 0.1 eV of the edge.", "The moments are held in their order, which a real crystal may have lost at 300 K. Another order, even of nearly the same energy, can halve or double a heavy mass.", "Values are capped at 50 mₑ. A heavier mass is only rough, and the interpolation's noise can make it far too light.", "These masses can depend strongly on the U, and with the same U two codes differed by a quarter in one of our tests. Real carriers in such a crystal may hop as small polarons, which are left out.", "The remaining notes are on the crystal's structure and ground state.", "In our tests on oxides, the gap in r²SCAN with a U missed measured ones by 0.5 eV on average, and was about as often too wide as too narrow.", "r²SCAN+U can choose the wrong magnetic order, or give one to a crystal that really has none."], "caution": "Some of these results are doubtful; see the notes after them.", "values": {"electron_mass_mₑ": 1.0, "electron_masses_by_direction_mₑ": {"in the ab plane": 1.2, "along c": 0.86}, "electron_density_of_states_mass_mₑ": 1.0, "effective_density_of_conduction_states_at_300_K_per_cm3": 2.6e+19, "conduction_bottom_at": "Γ", "distance_to_the_next_conduction_band_of_its_spin_eV": 0.16, "hole_mass_mₑ": 44, "hole_masses_by_direction_mₑ": {"in the ab plane": "over 50", "along c": 32}, "hole_density_of_states_mass_mₑ": 23, "effective_density_of_valence_states_at_300_K_per_cm3": 2.7e+21, "valence_top_at": "Γ", "distance_to_the_next_valence_band_of_its_spin_eV": 0.0}, "structure": {"cell": {"a": 8.525, "c": 5.625}, "sites": [["Fe", "4d", 0, 0.5, 0.25], ["As", "8h", 0.1735, 0.1888, 0], ["O", "8g", 0.1845, 0.6845, 0.25], ["O", "8h", 0.1407, 0.3899, 0]], "relaxed_in": "r²SCAN+U (U = 2.5 eV on Fe)", "starting_structure": "a calculated one from the Alexandria database"}, "ground_state": {"method": "r²SCAN+U", "program": "dft", "energy_above_hull_meV_per_atom": 0, "magnetic_order": "antiferromagnetic"}, "notes_on_the_results": {"notes": ["Holes, whose edge lies at Γ: 54 mₑ in the ab plane and 32.4 along c, with a harmonic mean of 44.2. Their density-of-states mass, with all bands and valleys, is 22.7 mₑ. Two bands of one spin meet at the edge, to within 5 meV."], "on_the_method": {"known_error": "We have no test on magnets or on bands as narrow as its holes', whose masses depend strongly on the functional and the U, and whose real carriers often hop as small polarons."}}, "run_times": {"this_property": ["r²SCAN+U single point with band energies, 5 runs (28 atoms, 90 k-points, spin-polarised): from 34 s (bands at 58 k-points) to 4.1 min (bands at 320 k-points) on 16 vCPUs, summing to 9.5 min.", "BoltzTraP2, band interpolation and Boltzmann transport (28 atoms, 12 bands, 123 irreducible k-points): 4 s on 4 vCPUs (AMD EPYC).", "Together these used 2.5 vCPU-hours."]}}